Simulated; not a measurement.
{"formula": "Cs4LiCa3Br12", "space_group": "Im-3m", "property": "orbital make-up of the electronic states", "method": {"name": "r²SCAN+rVV10, with Löwdin's projections of the states", "program": "our DFT code", "known_error": "In our tests on 61 crystals, our DFT code and VASP agreed within 0.05 eV on a centre and 1 point on a share nine times in ten, but another choice of orbitals often changes a share by 10 to 60% of itself, and typically moves a centre by 0.1 eV, or by 0.3 for an early metal's d and 0.7 for a metal's p."}, "notes": ["Our DFT code projects the states on free atoms' orbitals, made orthogonal by Löwdin's method, and our own script averages over energy, so counts and shares are approximate.", "A shell's centre is the mean energy of the middle 80% of its filled states, over all its element's atoms, and its marks are the means around their 10% and 90% points. Its count includes its share of the bonds, so a formally empty shell has one too.", "Energies are from the Fermi level, and states are counted down to −17 eV. A shell may have gaps between its marks, so its centre is a mean and needn't be a level. Weight in a distant band can pull a mark far out, and the centre too.", "Densities of states are of both spins, and are converged to about 5%, except beside narrow peaks and in dips. Those at the Fermi level are averaged over about 0.1 eV, so beside a steep edge they take in its tail.", "The empty d shell of Cs isn't projected on, though those of Ca, Sr and Ba are. So the other atoms' figures take in part of that weight, and can read up to about a fifth higher than they would beside one of those three.", "The rest of the states lies in shells that aren't named, such as most elements' outer s, or in no orbital, as between the atoms. Most metals' empty p shells aren't projected on, so their neighbours' counts and shares take in part of that weight.", "The empty d shell of Ca is projected on for the shares, and not for the counts.", "The d shell of Ca is wide enough to take in part of the neighbours' states, so its weight at the Fermi level can be too high.", "These states are calculated without spin–orbit coupling, which would split Br 4p and Cs 5p.", "The remaining notes are on the crystal's structure and ground state.", "Without a U, r²SCAN+rVV10 can turn an insulating oxide or halide with moments into a metal.", "r²SCAN+rVV10 can give a metal moments that are too large, or that the real one lacks, and can choose the wrong order."], "caution": "The crystal's structure or ground state is in some doubt; see the notes after the results.", "structure": {"cell": {"a": 11.177}, "sites": [["Cs", "8c", 0.25, 0.25, 0.25], ["Li", "2a", 0, 0, 0], ["Ca", "6b", 0, 0.5, 0.5], ["Br", "12d", 0.25, 0, 0.5], ["Br", "12e", 0.2443, 0, 0]], "relaxed_in": "r²SCAN+rVV10", "starting_structure": "a calculated one from the Alexandria database"}, "values": {"filled_shells": {"Cs 5p": {"electrons_per_atom": 6.0, "centre_eV": -6.56, "lower_mark_eV": -6.6, "upper_mark_eV": -6.5}, "Br 4p": {"electrons_per_atom": 5.7, "centre_eV": -1.1, "lower_mark_eV": -2.1, "upper_mark_eV": -0.2}}, "states_at_the_fermi_level_per_eV_per_atom": 0.65, "mean_states_per_eV_per_atom_in_ranges_from_the_fermi_level": {"−1.5 to 0 eV": 1.52, "−0.3 to 0 eV": 1.54, "0 to 0.3 eV": 0.17, "0 to 1.5 eV": 0.034}, "shares_at_the_fermi_level_percent": {"Br 4p": 99, "Ca 3d": 1, "the rest": 1}, "states_at_the_fermi_level_per_eV_per_atom_of_its_element": {"Ca 3d": 0.022, "Br 4p": 1.08}}, "ground_state": {"method": "r²SCAN+rVV10", "program": "our DFT code", "energy_above_hull_meV_per_atom": 48, "magnetic_order": "ferromagnetic", "kind_of_order_is_decided_in_this_method": false}, "notes_on_the_results": {"notes": ["Within 1.5 eV of the Fermi level the density of states, per eV and atom and averaged over about 0.1 eV, is highest (2.15) at −0.30 eV. It stays above half of that from −1.93 to −0.08 eV, which reaches beyond those 1.5 eV. Within 1.5 eV of the Fermi level it is lowest (0.000) at the upper end of that range.", "The remaining notes are on the crystal's structure and ground state.", "The magnetic order is undecided, since the lowest states are too close to rank with confidence.", "The ground state's Fermi level lies less than 0.1 eV below a gap of about 5.2 eV, with 1 hole between them for every 20 atoms. A functional without exact exchange, or a high symmetry, can spread out a carrier that the real crystal traps."]}, "run_times": {"this_property": ["Our DFT code, r²SCAN+rVV10 single point with density of states, 2 runs (20 atoms, 5×5×5 k-mesh, 9×9×9 k-mesh for the density of states, spin-polarised): 80 s to 2.1 min each on 16 vCPUs (Intel Xeon).", "Of these, the runs added for the analysis of the shells (methods run: r²SCAN+rVV10) used 34 vCPU-minutes.", "Of these, the runs added for the analysis of the Fermi level (methods run: r²SCAN+rVV10) used 21 vCPU-minutes.", "A calculation may also rest on runs that weren't added for it."]}}